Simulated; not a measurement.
{"formula": "ZrNiSn", "space_group": "P6_3mc", "property": "Bader charges", "method": {"name": "r²SCAN, with Bader's analysis of the density", "program": "our DFT code", "known_error": "In our tests on over 100 crystals, our DFT code's and VASP's mean charges of an element differed by 0.01 e in the median, and by about 0.3 e at most, in perchlorates, where our DFT code's match a calculation with all the electrons."}, "notes": ["A Bader charge is not an oxidation state: in a salt it's usually smaller, and in an alloy it also counts how the atoms share the space.", "Our own script averages the atoms' charges, and gives any maximum of the density on a bond between two like atoms of a non-metal or metalloid to those atoms.", "Electrons between the atoms, as in an electride, count as an atom's unless the density has a maximum there.", "The values leave out spin–orbit coupling."], "structure": {"cell": {"a": 4.31, "c": 6.894}, "sites": [["Zr", "2a", 0, 0, 0], ["Ni", "2b", "1/3", "2/3", 0.1423], ["Sn", "2b", "1/3", "2/3", 0.7564]], "relaxed_in": "r²SCAN", "starting_structure": "a calculated one from the Open Quantum Materials Database"}, "values": {"mean_charges_e": {"Zr": 1.5, "Ni": -0.9, "Sn": -0.61}, "mean_basin_volumes_Å3": {"Zr": 15.1, "Ni": 16.8, "Sn": 23.6}}, "ground_state": {"method": "r²SCAN", "program": "our DFT code", "energy_above_hull_meV_per_atom": 111, "magnetic_order": "none"}, "notes_on_the_results": {"notes": ["The remaining notes are on the crystal's structure and ground state.", "The crystal lies 111 meV per atom above another structure of this formula, one from the Materials Project in space group F-43m."]}, "run_times": {"this_property": ["Our DFT code, r²SCAN single point with Bader charges (6 atoms, 1,008 k-points): 45 s on 4 vCPUs (Intel Xeon)."]}}